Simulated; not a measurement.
{"formula": "La2RhGe6", "space_group": "P-3m1", "property": "optical response and colour of a metal", "method": {"name": "r²SCAN", "program": "dft", "known_error": "In our tests on 21 metals, its reflectance near 633 nm missed the measured one by 4 percentage points in the median, but by 19 to 28 in copper, TiN and AuAl₂, and in an earlier test by 38 in VN."}, "notes": ["The spectrum is that of independent particles, without local fields or spin–orbit coupling. The free electrons' damping isn't calculated, but taken as 0.1 eV. The transitions between bands are smeared by 0.1 eV, and their lifetimes, which would smooth peaks and dips, are left out.", "A reflectance is a flat surface's at normal incidence, and the colour is that of its mirror reflection in daylight. They and ε are means over polarisations. The film is free-standing and has that mean ε, and the sunlight is AM1.5G. The sphere is far smaller than the wavelength, and a value for a range is a mean over photon energy.", "r²SCAN misplaces the f levels of La, so the transitions from or to them are unreliable.", "The lowest plasmon is taken as the first energy at which ε₁ rises through zero with an ε₂ under 2, or under 5 if that zero is sharp. The strongest peak of energy loss can lie far higher. Over 8 eV ε₁ often grazes zero, so the plasmon can be many eV wide, and another zero could have counted. Its energy hasn't been tested against measurement."], "values": {"unscreened_plasma_energy_of_free_electrons_eV": 4.37, "least_unscreened_plasma_energy_over_polarisations_eV": 3.69, "polarisation_of_plasmon_and_onset": "across c", "lowest_plasmon_eV": 15.25, "interband_onset_eV": null, "reflectance_percent": {"450 nm": 59, "550 nm": 62, "633 nm": 61, "650 nm": 62}, "permittivity_at_633_nm": {"ε1": -0.37, "ε2": 28}, "interband_ε2": {"0.5 eV": 38, "0.75 eV": 39, "1 eV": 49, "1.25 eV": 44, "1.5 eV": 34, "2 eV": 27, "3 eV": 19, "5 eV": 9.3}, "plasmonic_quality_−ε1/ε2_at_633_nm": 0.01, "colour_CIELAB": {"L*": 82, "a*": -2, "b*": 1, "C*": 2}, "sunlight_absorbed_by_an_opaque_piece_percent": 37, "daylight_through_a_10_nm_film_percent": 15, "width_of_hyperbolic_range_eV": 0.0, "absorption_of_a_small_sphere_in_water_um2_per_um3": {"400 to 700 nm": 11, "700 to 1350 nm": 3.5}, "mean_interband_ε2_from_800_to_2500_nm": 41}, "structure": {"cell": {"a": 6.223, "c": 5.399}, "sites": [["La", "2d", "1/3", "2/3", 0.1765], ["Rh", "1a", 0, 0, 0], ["Ge", "6i", 0.1731, 0.8269, 0.6815]], "relaxed_in": "r²SCAN", "starting_structure": "a calculated one from the Alexandria database"}, "ground_state": {"method": "r²SCAN", "program": "dft", "energy_above_hull_meV_per_atom": 103, "magnetic_order": "none"}, "notes_on_the_results": {"notes": ["The free electrons' plasma energy is 4.37 eV (4.7 across c and 3.7 along c). The plasmon is given for light polarised across c, where the crystal conducts best. That polarisation's ε₁ first rises through zero at 0.70 eV, but with an ε₂ of 48 that is too damped to count as a plasmon. The lowest zero that is sharp, or has little loss, is the plasmon at 15.25 eV.", "Up to 8 eV, the mean ε₂ of the transitions between bands has a local peak of 49 at 1.0 eV. For light polarised across c, the ε₂ of the transitions between bands is already over 1 at 0.3 eV, the lowest energy that is looked at, so no onset is given. A clear window, in which it stays under 1 just above the plasmon, is looked for only where the plasmon lies under 5 eV.", "At 633 nm, by axis, ε is −7.0 + 27i across c and 13 + 29i along c. Depending on the polarisation, it reflects 63% across c and 55% along c, a contrast of 8 points.", "The absorption of a small sphere of it in water has no strong, clear peak between 0.5 and 5 eV, but rises to 57 μm² per μm³ by 5 eV. The sphere's plasmon needs ε₁ near −3.5 and a small ε₂.", "From 1.13 eV to 2.51 eV, ε₁ is negative for one polarisation and positive for another, and that is the widest of several such stretches. But to count as hyperbolic it has to be larger in size than ε₂ in both, and no such range is 0.05 eV wide. Within that stretch it comes nearest at 1.92 eV, where ε is −8.0 + 28i across c and 13 + 29i along c."]}, "run_times": {"this_property": ["r²SCAN single point with independent-particle optics (9 atoms, 384 k-points, 144 bands, k·p interpolation between the k-points): 85 s on 4 vCPUs (AMD EPYC)."]}}